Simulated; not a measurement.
{"formula": "Y3BiS2", "space_group": "P-3m1", "property": "optical response and colour of a metal", "method": {"name": "r²SCAN", "program": "dft", "known_error": "In our tests on 21 metals, its reflectance near 633 nm missed the measured one by 4 percentage points in the median, but by 19 to 28 in copper, TiN and AuAl₂, and in an earlier test by 38 in VN."}, "notes": ["The spectrum is that of independent particles, without local fields or spin–orbit coupling. The free electrons' damping isn't calculated, but taken as 0.1 eV. The transitions between bands are smeared by 0.1 eV, and their lifetimes, which would smooth peaks and dips, are left out.", "A reflectance is a flat surface's at normal incidence, and the colour is that of its mirror reflection in daylight. They and ε are means over polarisations. The film is free-standing and has that mean ε, and the sunlight is AM1.5G. The sphere is far smaller than the wavelength, and a value for a range is a mean over photon energy. The dip is the lowest clear local minimum from 390 to 750 nm, and its place is only rough.", "The lowest plasmon is taken as the first energy at which ε₁ rises through zero with an ε₂ under 2, or under 5 if that zero is sharp. The strongest peak of energy loss can lie far higher. Over 8 eV ε₁ often grazes zero, so the plasmon can be many eV wide, and another zero could have counted. Its energy hasn't been tested against measurement."], "structure": {"cell": {"a": 4.091, "c": 10.04}, "sites": [["Y", "1a", 0, 0, 0], ["Y", "2d", "1/3", "2/3", 0.3022], ["Bi", "1b", 0, 0, 0.5], ["S", "2d", "1/3", "2/3", 0.8473]], "relaxed_in": "r²SCAN", "starting_structure": "a calculated one from the Open Quantum Materials Database"}, "values": {"unscreened_plasma_energy_of_free_electrons_eV": 3.12, "least_unscreened_plasma_energy_over_polarisations_eV": 2.17, "polarisation_of_plasmon_and_onset": "across c", "lowest_plasmon_eV": 16.4, "interband_onset_eV": null, "reflectance_percent": {"450 nm": 23, "550 nm": 35, "633 nm": 56, "650 nm": 58}, "permittivity_at_633_nm": {"ε1": -5.0, "ε2": 7.0}, "dip_in_reflectance": {"wavelength_nm": 460, "reflectance_percent": 22}, "interband_ε2": {"0.5 eV": 41, "0.75 eV": 21, "1 eV": 29, "1.25 eV": 19, "1.5 eV": 16, "2 eV": 6.3, "3 eV": 6.5, "5 eV": 6.3}, "plasmonic_quality_−ε1/ε2_at_633_nm": 0.71, "colour_CIELAB": {"L*": 68, "a*": 14, "b*": 20, "C*": 24}, "sunlight_absorbed_by_an_opaque_piece_percent": 48, "daylight_through_a_10_nm_film_percent": 58, "width_of_hyperbolic_range_eV": 0.3, "absorption_of_a_small_sphere_in_water_um2_per_um3": {"400 to 700 nm": 27, "700 to 1350 nm": 8.6}, "mean_interband_ε2_from_800_to_2500_nm": 23}, "ground_state": {"method": "r²SCAN", "program": "dft", "energy_above_hull_meV_per_atom": 67, "magnetic_order": "none"}, "notes_on_the_results": {"notes": ["The free electrons' plasma energy is 3.12 eV (3.5 across c and 2.2 along c). The plasmon is given for light polarised across c, where the crystal conducts best. That polarisation's ε₁ first rises through zero at 2.32 eV, but with an ε₂ of 4.2 that is too damped to count as a plasmon. With such a loss a zero counts only if its width is under a fifth of its energy, and this one's width is 0.98 eV. The lowest zero that is sharp, or has little loss, is the plasmon at 16.40 eV.", "Up to 8 eV, the mean ε₂ of the transitions between bands has local peaks of 7.4 at 3.3 eV and 7.2 at 6.0 eV. For light polarised across c, the ε₂ of the transitions between bands is already over 1 at 0.3 eV, the lowest energy that is looked at, so no onset is given. A clear window, in which it stays under 1 just above the plasmon, is looked for only where the plasmon lies under 5 eV.", "At 633 nm, depending on the polarisation, it reflects 53% across c and 61% along c, a contrast of 8 points.", "Between 0.5 and 5 eV, a small sphere of it in water absorbs with its most prominent peak at 2.14 eV, where its cross-section for each volume is 39 μm² per μm³ and ε is −1.8 + 4.8i for the polarisation that absorbs most. The sphere's plasmon needs ε₁ near −3.5 and a small ε₂.", "From 0.52 eV to 0.82 eV the crystal is hyperbolic: ε₁ is negative for one polarisation and positive for another, and in both larger in size than ε₂. The loss matters least at 0.64 eV, where ε is −51 + 29i across c and 31 + 18i along c. Its lower end is set by the positive ε₁, and just beyond it ε is 18 + 18i along c. Its upper end is set by the positive ε₁, and just beyond it ε is 42 + 43i along c."]}, "run_times": {"this_property": ["r²SCAN single point with independent-particle optics (6 atoms, 540 k-points, 87 bands, k·p interpolation between the k-points): 47 s on 4 vCPUs (AMD EPYC)."]}}